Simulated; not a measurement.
{"formula": "Cu2MgO4", "space_group": "R3m", "property": "magnetic moments under pressure", "method": {"name": "r²SCAN, from cells of slightly less and more volume with the shape and atoms relaxed, at 0 K", "program": "dft", "known_error": "In our tests of r²SCAN on three strongly magnetic metals, the net moment's fall with pressure was within 12% of the measured one in two of them, but three times too small in YFe₂, and in 29 crystals whose d ln m/d ln V was 1 or more, another meta-GGA found no magnetic order in half, and typically differed by a factor of two in the rest."}, "notes": ["The remaining notes are on the crystal's structure and ground state.", "Without a U, r²SCAN can turn an insulating oxide or halide with moments into a metal.", "r²SCAN can give a metal moments that are too large, or that the real one lacks, and can choose the wrong order."], "caution": "The crystal's structure or ground state is in some doubt; see the notes after the results.", "structure": {"cell": {"a": 5.854, "c": 14.271}, "sites": [["Cu", "3a", 0, 0, 0], ["Cu", "9b", 0.165, 0.835, 0.4535], ["Mg", "3a", 0, 0, 0.2377], ["Mg", "3a", 0, 0, 0.6191], ["O", "3a", 0, 0, 0.3781], ["O", "3a", 0, 0, 0.864], ["O", "9b", 0.1559, 0.8441, 0.7108], ["O", "9b", 0.181, 0.819, 0.1957]], "relaxed_in": "r²SCAN", "starting_structure": "a calculated one from the Materials Project"}, "values": {"log_moment_slope_with_log_volume": 0.31, "hydrostatic_bulk_modulus_GPa": 170}, "ground_state": {"method": "r²SCAN", "program": "dft", "energy_above_hull_meV_per_atom": 74, "magnetic_order": "antiferromagnetic"}, "notes_on_the_results": {"notes": ["With 2% less and more volume (steps of 0.02 in ln V), and the shape and atoms relaxed, in the same magnetic order, the pressure changes by +3.55 and −3.24 GPa, which is a bulk modulus of 170 GPa. Each 1% of volume changes a by 0.32% and c by 0.37%.", "The integral of the spin density's size, which is 0.40 μB per atom, changes by −0.61% when squeezed and by +0.61% when stretched, so d ln m/d ln V is 0.31.", "The remaining notes are on the crystal's structure and ground state.", "Another structure of this formula, one from the Materials Project in space group I4_1/a, lies 62 meV per atom below the crystal.", "In its magnetic order, a distortion strains the crystal by up to 1.5% and shifts atoms by up to 0.05 Å, which is averaged out in the structure that is given."]}, "run_times": {"this_property": ["r²SCAN relaxation in a fixed cell, 7 runs (28 atoms, 288 k-points, spin-polarised): from 74 s (4 steps) to 4.1 min (5 steps) on 16 vCPUs, summing to 17 min."]}}